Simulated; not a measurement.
{"defect": "Zn in place of In", "passivant": "H", "place": "3.1 Å into the amorphous In₂O₃ from interface 1, amorphous In₂O₃ under amorphous HfO₂", "stack": "amorphous HfO₂ on amorphous In₂O₃", "series": ["H beside an impurity on one In site of amorphous In₂O₃ (at In12) in a stack of amorphous HfO₂ on amorphous In₂O₃, by the impurity"], "model": "The clean cell has 250 atoms and is 11.0 × 11.0 Å in the plane. It repeats 14 Å of amorphous In₂O₃ and 12 Å of amorphous HfO₂, with no vacuum. The periodic stack has 14 Å of amorphous In₂O₃ and 12 Å of amorphous HfO₂, with two abrupt interfaces and no hydrogen. Both glasses were melted and quenched together, with walls to keep their cations from mixing, on the learned potential NEP89, and then annealed on the learned potential PET-MAD, while a restraint kept the layers from polarising along the normal. This one was chosen from 8 that r²SCAN relaxed, by their energies, gaps, built-in fields and odd coordinations. r²SCAN aged it by keeping whichever of 420 local disturbances lowered it without ordering the glass further, and relaxed its atoms and its period at a fixed area. It is one model of many possible local structures.", "method": "Plane-wave PAW DFT in our DFT code, with waves that fade out about a cutoff of 510 eV and end at 561, the one k-point (¼, ¼, ¼) and 0.01 eV of Gaussian smearing. The meta-GGA r²SCAN and the screened hybrid HSE06 each relaxed all the atoms, at a fixed lattice. The learned potential PET-MAD, which knows no charge, relaxed 50 starts of the bare defect and 80 with the passivant, and proposed their forms. Rough neutral single points, and then the relaxed states' orbitals, suggested which charges could be stable with the Fermi level between about -0.3 and 2.3 eV on HSE06's scale below. No charge past ±4 was tried, nor past ±2 in a cell that differs from the clean one only by an O atom or an added H. r²SCAN relaxed the likeliest forms, and any that were built by rule, with the charge +3, +2, +1, 0 or −1 when bare and +4, +3, +2, +1 or 0 with the passivant. In each charge that the bare defect or the passivated one held, it also relaxed any new form among the lowest two that another learned potential found from those forms and 32 or more distortions. For the bare and the passivated defect that search had two rounds, whose starts and forms are counted together, repeats included. The second had more and other distortions, and handed up to twice as many forms to r²SCAN. HSE06 relaxed the lowest of them, and further starts. Each charge's lowest state was then solved again with a free spin and a search for lower electronic states. A charge counts only if it stays at the defect, and its periodic images are removed by this study's own solution of Komsa and Pasquarello's model for layered dielectrics. The single points are only of the charges that HSE06 holds. So small a cell can't show a shallow level. A layer's band edges are calculated apart, in the same functional on a k-mesh, and lined up by the potential at its inner atoms. They are the bulk material's, and lack a thin layer's confinement, though a monolayer's are those of the lone sheet. A crystal's have r²SCAN's shift from spin–orbit coupling, which nothing else has, and a glass's lie in the tails of its bands. No energy has vibrations or temperature.", "known_errors": "Against 10 measured activation energies of H₂'s reaction with dangling bonds and of the H's loss, with zero-point terms, HSE06 was 0.35 eV off on average (16% of their size). That missed our marks, but beat predicting no change between like cases. The others' mean misses were: HISS 0.36 eV (17%), r²SCAN 0.39 eV (18%). At the Si and Ge of a channel, its barriers counted from H₂ in the gas were on average 0.33 eV too low (21%), and its energies to free an H atom 0.48 eV too high (18%). Some of the measured barriers count from H₂ dissolved in the oxide, which could move that first error by 0.1 eV (6%) either way. Those are all in Si, SiGe, SiC or SiO₂, and no other material's, passivant's or step's energy was checked. r²SCAN's anharmonic X–H stretches were on average 2.6% from 12 measured ones, some of them on free surfaces. That failed our check, as it did no better between like cases than predicting no change. Against 10 measured levels of dangling bonds at Si and SiC under SiO₂, HSE06 was 0.58 eV off on average (28% of the gap). That failed our check, as it did no better between like cases than predicting no change. On Si its +1/0 levels were on average 0.31 eV too low (28%), and its 0/−1 levels 0.13 eV too high (12%). On SiC those of a C adatom over a second-layer C, which may not be the measured centre, were 2.01 eV too high (62%). Against 46 measured levels of main-group defects in bulk crystals, placed in the middle of such stacks' channels, HSE06 gave a value for 43, and was 0.13 eV off on average (7% of the gap). That missed our marks, but beat predicting no change between like cases. Against 24 measured levels of transition metals placed likewise, HSE06 was 0.18 eV off on average (13% of the gap). That passed our check. Against 9 measured levels in insulators, which are less surely assigned, HSE06 gave a value for 7, and was 0.54 eV off on average (8% of the insulator's calculated gap), mostly too low. That missed our marks, but beat predicting no change between like cases. Against 36 measured valence offsets at insulators, HSE06 was 0.73 eV off on average (36% of their size), mostly too low. That missed our marks, but beat predicting no change between like cases. HSE06's isotropic hyperfine couplings were a median of 22% from 9 measured ones. That missed our marks, but beat predicting no change between like cases. A 4×4 k-mesh moved r²SCAN's formation energies of seven defects by up to 0.03 eV (about 1%) in a stack on Si that is 12 Å wide, and a Si vacancy's by 0.18 eV (about 5%) in one of 11 Å. The search for forms had one round unless the method says two, and it can miss a lower one, above all in a glass. After one round, a harder search put some charge over 0.1 eV lower in r²SCAN in 18 of 70 random defects, by 0.55 eV on average (19% of those formation energies) and up to 1.3. After two, a third round did so in 8 of 50 others, by 0.47 eV on average (23% of those formation energies) and up to 1.0. A state with fewer than two unpaired electrons had our DFT code's light search for lower electronic states, and its standard one lowered none of 180 such states. In 139 defects, VASP's r²SCAN levels on the same structures differed by 0.02 eV on average (0.8% of the first layer's HSE06 gap). In 73 cases drawn at random, a wider search from another seed found a passivated form over 0.1 eV lower in r²SCAN for 21, by up to 3.44 eV (74% of its binding energy). In 69 cases, VASP's r²SCAN binding energy on the same structures differed by 0.03 eV on average (0.5%).", "notes": ["The lone interstitial: In HSE06's charge +1 it brings the new bonds In13–O174 and O226–H251.", "Bare: In HSE06 these atoms have left their sites in the clean stack, by up to 2.0 Å: in charge +2 and +1, In5 and In44; in charge 0, In5. The energies and levels of such a charge include that rearrangement.", "Bare: In HSE06's charge +2 and +1 the stack has rebonded well beyond the defect, and an atom over 5 Å away has moved by over 1 Å. Its energy and levels include that rearrangement.", "Bare: In HSE06's charge +2 and +1 the stack's own anions have bonded to each other (O61–O202), which takes two holes. A level that makes such a bond may be the stack's own, and the search reaches it beside only some defects.", "Bare: A level within about 1 eV of an edge of amorphous In₂O₃ may be that of a carrier which the glass traps by itself, beside the defect.", "With the passivant: In HSE06's charge +2 the stack's own anions have bonded to each other (O107–O197), which takes two holes. A level that makes such a bond may be the stack's own, and the search reaches it beside only some defects.", "With the passivant: A level within about 1 eV of an edge of amorphous In₂O₃ may be that of a carrier which the glass traps by itself, beside the defect.", "With the passivant: In charge 0 it lies 0.7 Å into the amorphous In₂O₃ from interface 1, amorphous In₂O₃ under amorphous HfO₂."], "conventions": "Edges, levels and orbitals count from each functional's own valence edge of amorphous In₂O₃, where that layer comes nearest to the bare defect, though a lone interstitial inside that layer counts from the edge at its own place. A built-in field makes that edge vary with depth, which moves any energy that changes the charge. A binding energy is what it takes to remove the passivant, and a reaction energy is negative where passivation gives energy off. An energy at an edge or at mid-gap has the Fermi level there in amorphous In₂O₃, and each defect in its lowest held charge. Atoms keep their numbers in the clean stack, added ones follow those, and z runs across the layers. Each near atom is at its periodic image nearest the defect, so a bond may cross the cell's edge. An IAO charge is an atom's charge in our DFT code's intrinsic atomic orbitals.", "band_edges_eV": {"HSE06": {"amorphous In₂O₃": {"valence": 0.0, "conduction": 2.04}, "amorphous HfO₂": {"valence": -0.25, "conduction": 5.31}}, "HISS": {"amorphous In₂O₃": {"valence": 0.0, "conduction": 2.96}, "amorphous HfO₂": {"valence": -0.27, "conduction": 6.08}}, "TASK": {"amorphous In₂O₃": {"valence": 0.0, "conduction": 2.02}, "amorphous HfO₂": {"valence": -0.25, "conduction": 5.07}}, "r²SCAN": {"amorphous In₂O₃": {"valence": 0.0, "conduction": 1.12}, "amorphous HfO₂": {"valence": -0.24, "conduction": 4.2}}}, "binding_energy_eV": {"against a free H atom": {"with both in charge +2": {"HSE06": 5.56, "HISS": 5.91, "r²SCAN": 5.16}, "with both in charge 0": {"HSE06": 5.54, "HISS": 5.85, "r²SCAN": 5.18}, "at the valence edge": {"HSE06": 5.56, "HISS": 5.91, "r²SCAN": 5.16}, "at mid-gap": {"HSE06": 5.11, "HISS": 5.31, "r²SCAN": 4.87}, "at the conduction edge": {"HSE06": 4.43, "HISS": 4.2, "r²SCAN": 4.59}}, "against interstitial H, as found at one place 4.9 Å into the amorphous In₂O₃": {"at the valence edge, where HSE06 gives that the charge +1": {"r²SCAN": 0.07}, "at the conduction edge, where HSE06 gives that the charge +1": {"HSE06": 0.59, "r²SCAN": 0.63}}}, "reaction_energy_at_mid-gap_eV": {"exchanging atoms with H₂ molecules": {"HSE06": -2.85, "HISS": -3.05, "r²SCAN": -2.53}}, "effect on the gap of amorphous In₂O₃": {"bare, it has a deep level in the gap; with the passivant, it has a deep level in the gap": ["HSE06", "HISS", "TASK", "r²SCAN"]}, "lowest_held_charges_as_the_Fermi_level_rises_through_that_gap": {"bare": {"HSE06": ["+2", "+1", "−1"], "HISS": ["+2", "+1", "−1"], "TASK": ["+2", "+1", "−1"], "r²SCAN": ["+2", "+1", "−1"]}, "passivated": {"HSE06": ["+2", "0"], "HISS": ["+2", "0"], "TASK": ["+2", "0"], "r²SCAN": ["+2", "0"]}}, "charge_transition_levels_eV": {"bare": {"+2/+1": {"HSE06": 0.58, "HISS": 0.88, "TASK": 0.08, "r²SCAN": 0.09}, "+1/0, which are never the lowest together in HSE06": {"HSE06": 2.0, "HISS": 2.47, "TASK": 1.1, "r²SCAN": 0.87}, "+1/−1": {"HSE06": 1.46, "HISS": 1.89, "TASK": 0.84, "r²SCAN": 0.71}, "0/−1, which are never the lowest together in HSE06": {"HSE06": 0.92, "HISS": 1.31, "TASK": 0.58, "r²SCAN": 0.54}}, "passivated": {"+2/0": {"HSE06": 1.3, "HISS": 1.71, "TASK": 0.42, "r²SCAN": 0.48}}}, "agreement_of_the_functionals": {"spread_of_the_binding_energy_at_mid-gap": "0.44 eV, or 9% of HSE06's binding energy", "all_give_the_reaction_with_the_elements_one_sign": true}, "bare_at_mid-gap_in_HSE06": [{"charge": "+1", "net_spin_moment_mu_B": 0, "atoms": [{"atom": "Zn251", "bonds_angstrom": {"O107": 1.934, "O111": 1.991, "O220": 1.996, "O130": 2.033}, "bond_angles_degrees": [81.4, 89.9, 100.2, 103.9, 112.6, 143.2], "iao_charge": 1.52}, {"atom": "In5", "bonds_angstrom": {"O239": 2.095, "O173": 2.138, "O89": 2.195, "O104": 2.24, "O202": 2.279, "O112": 2.374}, "iao_charge": 1.25, "iao_charge_in_the_clean_stack": 1.2}, {"atom": "O61", "bonds_angstrom": {"O202": 1.471, "In7": 2.156}, "bond_angles_degrees": [112.4], "iao_charge": -0.47, "iao_charge_in_the_clean_stack": -0.83}, {"atom": "O128", "bonds_angstrom": {"In30": 2.064, "In51": 2.091, "In11": 2.119}, "bond_angles_degrees": [91.9, 120.2, 145.7], "iao_charge": -0.83, "iao_charge_in_the_clean_stack": -0.82}, {"atom": "In23", "bonds_angstrom": {"O73": 2.109, "O109": 2.113, "O127": 2.157, "O78": 2.28, "O117": 2.324, "O96": 2.404}, "iao_charge": 1.22, "iao_charge_in_the_clean_stack": 1.23}, {"atom": "O111", "bonds_angstrom": {"Zn251": 1.991, "In51": 2.1, "In44": 2.17}, "bond_angles_degrees": [90.0, 124.0, 136.3], "iao_charge": -0.94, "iao_charge_in_the_clean_stack": -0.82}, {"atom": "In44", "bonds_angstrom": {"O96": 2.072, "O104": 2.079, "O130": 2.134, "O111": 2.17, "O117": 2.348}, "iao_charge": 1.19, "iao_charge_in_the_clean_stack": 1.23}, {"atom": "O112", "bonds_angstrom": {"In18": 2.044, "In29": 2.119, "In8": 2.291, "In5": 2.374}, "bond_angles_degrees": [92.9, 97.0, 100.6, 111.5, 123.5, 124.2], "iao_charge": -0.81, "iao_charge_in_the_clean_stack": -0.81}], "new_bonds_angstrom": {"In5–O89": 2.19, "In5–O104": 2.24, "In5–O112": 2.37, "In13–O174": 2.31, "In23–O78": 2.28, "In44–O111": 2.17, "In44–O117": 2.35, "O61–O202": 1.47, "O107–Zn251": 1.93, "O111–Zn251": 1.99, "O130–Zn251": 2.03, "O220–Zn251": 2.0}, "broken_bonds_angstrom": {"In5–O61": 2.8, "In5–O128": 3.84, "In23–O111": 3.13, "In44–O112": 3.24, "In44–O239": 3.11, "In46–O225": 2.86, "O129–Hf131": 3.12, "Hf169–O183": 3.0}, "largest_move_of_a_host_atom_angstrom": {"within 5 Å": 1.57, "beyond": 2.05}, "localised_orbitals": [{"eV": -0.04, "spin": "both", "filling": 1.0, "share_on_the_near_atoms": 0.45, "largest_shares": {"O61": 0.3, "O202": 0.11, "O183": 0.06, "O197": 0.05}}, {"eV": 0.06, "spin": "both", "filling": 1.0, "share_on_the_near_atoms": 0.53, "largest_shares": {"O61": 0.33, "O202": 0.19, "O130": 0.07, "O220": 0.05}}], "included_correction_for_periodic_images_eV": 0.02}], "passivated_in_HSE06": [{"charge": "+2", "net_spin_moment_mu_B": 0, "atoms": [{"atom": "Zn251", "bonds_angstrom": {"O61": 1.906, "O111": 1.926, "O130": 1.969}, "bond_angles_degrees": [107.9, 115.4, 133.6], "iao_charge": 1.52}, {"atom": "H252", "bonds_angstrom": {"O220": 0.98}, "iao_charge": 0.38}, {"atom": "In5", "bonds_angstrom": {"O202": 1.999, "O173": 2.028, "O61": 2.044, "O128": 2.111}, "bond_angles_degrees": [85.2, 87.6, 97.5, 120.8, 120.9, 145.1], "iao_charge": 1.22, "iao_charge_in_the_clean_stack": 1.2}, {"atom": "O239", "bonds_angstrom": {"In11": 2.039, "In8": 2.142, "In44": 2.175}, "bond_angles_degrees": [86.3, 121.6, 126.4], "iao_charge": -0.83, "iao_charge_in_the_clean_stack": -0.82}, {"atom": "In7", "bonds_angstrom": {"O85": 2.095, "O115": 2.109, "O84": 2.128, "O88": 2.198, "O121": 2.226}, "iao_charge": 1.26, "iao_charge_in_the_clean_stack": 1.23}, {"atom": "O61", "bonds_angstrom": {"Zn251": 1.906, "In5": 2.044, "In24": 2.107}, "bond_angles_degrees": [95.5, 130.9, 132.7], "iao_charge": -1.0, "iao_charge_in_the_clean_stack": -0.83}, {"atom": "O113", "bonds_angstrom": {"Hf139": 2.031, "Hf156": 2.13, "In21": 2.195}, "bond_angles_degrees": [105.3, 121.1, 132.7], "iao_charge": -0.79, "iao_charge_in_the_clean_stack": -0.81}, {"atom": "Hf142", "bonds_angstrom": {"O89": 2.011, "O116": 2.021, "O250": 2.104, "O55": 2.154, "O245": 2.172, "O231": 2.218}, "iao_charge": 1.57, "iao_charge_in_the_clean_stack": 1.6}], "new_bonds_angstrom": {"In13–O174": 2.36, "O61–Zn251": 1.91, "O107–O197": 1.45, "O111–Zn251": 1.93, "O130–Zn251": 1.97, "O220–H252": 0.98}, "broken_bonds_angstrom": {"In5–O239": 3.02, "In7–O61": 3.73, "O113–Hf142": 3.0, "O129–Hf131": 3.25, "Hf169–O183": 3.26}, "largest_move_of_a_host_atom_angstrom": {"within 5 Å": 1.21, "beyond": 0.62}, "included_correction_for_periodic_images_eV": 0.06, "near_atoms_angstrom": {"O107": [0.46, 0.07, 0.52], "Hf139": [-1.44, -0.38, 1.28], "O197": [0.62, -0.01, 1.96], "O61": [0.25, 1.24, -1.75], "In24": [1.53, 1.87, -0.2], "Zn251": [-0.04, -0.49, -2.51], "O237": [-2.53, 0.72, 0.02], "O130": [-0.06, -2.31, -1.76], "O250": [0.89, -2.54, 1.11], "O113": [-2.09, -2.15, 0.53], "O87": [2.28, -1.03, -2.33], "O224": [-1.85, 1.26, 2.64], "O220": [-2.3, -0.94, -2.46], "Hf141": [1.46, -1.74, 2.99], "In5": [-0.28, 3.12, -2.34], "In21": [-2.04, -3.03, -1.48], "O243": [-2.32, -1.31, 2.91], "O84": [3.31, 1.87, -1.46], "O202": [1.23, 3.73, -1.19], "In31": [-3.45, 2.04, 1.37], "Hf145": [-0.75, 3.17, 2.8], "H252": [-2.6, -0.92, -3.39], "O183": [1.6, -0.08, 4.08], "O111": [0.3, -0.62, -4.4], "Hf142": [-0.21, -4.3, 1.44], "O245": [0.06, -3.2, 3.3], "O89": [-1.23, -4.67], "O173": [-2.16, 3.82, -2.05], "Hf156": [-3.3, -3.0, 2.06], "In44": [0.41, -3.8, -3.27], "O128": [-0.86, 2.63, -4.31], "Hf149": [-3.38, 0.1, 3.96], "O116": [1.52, -5.13, 0.81], "In7": [3.28, 2.59, -3.46], "O88": [4.0, 0.54, -3.78], "O55": [-2.06, -4.58, 2.51], "In51": [0.1, 1.02, -5.62], "O231": [0.23, 5.07, 2.88], "O121": [1.84, 2.44, -5.15], "O115": [3.77, 4.52, -2.77], "O239": [1.18, 5.26, -3.9], "In11": [0.43, 4.09, -5.39], "In8": [3.08, -4.76, -4.09], "O85": [4.6, 2.77, -5.08]}}, {"charge": "0", "net_spin_moment_mu_B": 0, "atoms": [{"atom": "Zn251", "bonds_angstrom": {"O107": 1.916, "O111": 1.975, "O61": 1.977, "O87": 2.019}, "bond_angles_degrees": [90.5, 95.4, 95.7, 105.3, 111.1, 155.8], "iao_charge": 1.54}, {"atom": "H252", "bonds_angstrom": {"O197": 0.982}, "iao_charge": 0.37}, {"atom": "In24", "bonds_angstrom": {"O107": 2.048, "O202": 2.069, "O68": 2.135, "O84": 2.181, "O174": 2.189}, "iao_charge": 1.22, "iao_charge_in_the_clean_stack": 1.22}, {"atom": "O61", "bonds_angstrom": {"Zn251": 1.977, "In7": 2.117, "In5": 2.15, "In51": 2.318}, "bond_angles_degrees": [89.0, 99.4, 103.7, 110.1, 124.2, 127.0], "iao_charge": -0.95, "iao_charge_in_the_clean_stack": -0.83}, {"atom": "In39", "bonds_angstrom": {"O226": 2.054, "O117": 2.138, "O58": 2.16, "O125": 2.237, "O97": 2.291}, "iao_charge": 1.26, "iao_charge_in_the_clean_stack": 1.26}, {"atom": "O109", "bonds_angstrom": {"In32": 2.116, "In51": 2.129, "In23": 2.132}, "bond_angles_degrees": [92.1, 116.6, 129.7], "iao_charge": -0.81, "iao_charge_in_the_clean_stack": -0.81}, {"atom": "In44", "bonds_angstrom": {"O104": 2.038, "O96": 2.102, "O130": 2.119, "O112": 2.213, "O111": 2.231}, "iao_charge": 1.22, "iao_charge_in_the_clean_stack": 1.23}, {"atom": "O239", "bonds_angstrom": {"In11": 2.076, "In5": 2.147, "In8": 2.164}, "bond_angles_degrees": [92.4, 120.8, 144.8], "iao_charge": -0.84, "iao_charge_in_the_clean_stack": -0.82}], "new_bonds_angstrom": {"In44–O111": 2.23, "In51–O61": 2.32, "O61–Zn251": 1.98, "O87–Zn251": 2.02, "O107–Zn251": 1.92, "O111–Zn251": 1.98, "O130–Hf139": 2.19, "Hf138–O227": 2.65, "Hf139–O220": 2.13, "Hf139–O250": 2.52, "Hf169–O218": 2.77, "O197–H252": 0.98}, "broken_bonds_angstrom": {"In24–O61": 3.24, "In39–O109": 2.69, "In44–O239": 3.37, "In51–O83": 2.89, "O129–Hf131": 3.08, "Hf139–O224": 3.98, "Hf139–O243": 3.59, "Hf166–O197": 3.61, "Hf169–O183": 3.51}, "largest_move_of_a_host_atom_angstrom": {"within 5 Å": 1.44, "beyond": 0.45}, "included_correction_for_periodic_images_eV": 0.0}], "hydrogen's_vibrations_in_r²SCAN": {"charge": "+2", "stretches_with_only_that_bond's_atoms_moving_per_cm": [{"bond": "O220–H252", "length_angstrom": 0.985, "with_H": {"harmonic": 3351, "anharmonic_fundamental": 3066}, "with_D": {"harmonic": 2439, "anharmonic_fundamental": 2290}}], "harmonic_modes_of_its_H_with_all_other_atoms_held_per_cm": [891, 961, 3257], "their_zero_point_energy_eV": {"H": 0.317, "D": 0.224}}, "higher_forms_with_the_passivant": {"charge +2": {"r²SCAN": [{"eV_higher": 0.21, "net_spin_moment_mu_B": 0, "new_bonds_angstrom": {"In2–O216": 2.38, "In8–O64": 2.34, "In13–O174": 2.37, "In17–O57": 2.4, "In38–O225": 2.35, "O61–Zn251": 2.13, "O61–H252": 0.98, "O107–O197": 1.49, "O111–Zn251": 1.91, "O130–Zn251": 2.0, "Hf169–O218": 2.82, "O220–Zn251": 1.96}, "broken_bonds_angstrom": {"In2–O79": 2.89, "In7–O61": 4.03, "In8–O239": 3.11, "In17–O126": 2.77, "In46–O225": 3.37, "O129–Hf131": 3.18, "Hf169–O183": 3.3}}, {"eV_higher": 0.49, "net_spin_moment_mu_B": 0, "new_bonds_angstrom": {"In5–O104": 2.33, "In13–O174": 2.44, "O61–O107": 1.47, "O61–Hf139": 2.3, "O107–Zn251": 1.95, "O111–Zn251": 1.87, "O130–Zn251": 1.98, "O220–Zn251": 2.1, "O220–H252": 0.99}, "broken_bonds_angstrom": {"In5–O61": 3.94, "In7–O61": 4.97, "In24–O107": 2.94}}, {"eV_higher": 0.58, "net_spin_moment_mu_B": 0, "new_bonds_angstrom": {"In5–O89": 2.19, "In5–O104": 2.24, "In5–O112": 2.42, "In23–O78": 2.27, "In33–O80": 2.48, "In44–O111": 2.24, "In44–O117": 2.31, "In48–O122": 2.43, "O61–O202": 1.5, "O107–Zn251": 1.98, "O107–H252": 0.97, "O111–Zn251": 1.94, "O130–Zn251": 2.0, "O220–Zn251": 1.99}, "broken_bonds_angstrom": {"In5–O61": 2.72, "In5–O128": 3.88, "In17–O126": 2.75, "In23–O111": 2.96, "In24–O61": 2.89, "In37–O80": 2.78, "In44–O112": 3.12, "In44–O239": 2.69, "In46–O225": 2.95, "O107–Hf139": 2.95, "O129–Hf131": 3.13, "Hf166–O197": 3.13, "Hf169–O183": 3.32}}, {"eV_higher": 0.74, "net_spin_moment_mu_B": 2, "new_bonds_angstrom": {"In13–O174": 2.36, "O61–Zn251": 2.08, "O87–Zn251": 2.16, "O107–Zn251": 2.01, "O111–Zn251": 1.9, "O130–Zn251": 2.05, "O220–H252": 0.98}, "broken_bonds_angstrom": {"In23–O111": 2.76, "O113–Hf142": 3.0, "O129–Hf131": 3.26, "Hf169–O183": 3.31}}]}, "charge 0": {"r²SCAN": [{"eV_higher": 0.42, "net_spin_moment_mu_B": 0, "new_bonds_angstrom": {"In13–O174": 2.25, "O61–Zn251": 2.25, "O87–Zn251": 2.15, "O107–Zn251": 2.04, "O111–Zn251": 1.99, "O130–Zn251": 2.11, "O220–H252": 0.98}, "broken_bonds_angstrom": {"In13–O90": 2.73}}, {"eV_higher": 0.52, "net_spin_moment_mu_B": 0, "new_bonds_angstrom": {"In13–O174": 2.43, "O61–Zn251": 2.13, "O87–Zn251": 2.06, "O107–Zn251": 2.03, "O111–Zn251": 1.97, "O130–Zn251": 2.22, "Hf139–O250": 2.49, "O220–H252": 0.97}, "broken_bonds_angstrom": {"In15–O111": 2.77}}, {"eV_higher": 0.63, "net_spin_moment_mu_B": 0, "new_bonds_angstrom": {"In5–O107": 2.21, "In13–O174": 2.28, "In24–O197": 2.25, "In29–O91": 2.19, "In33–O80": 2.4, "In51–O61": 2.27, "O61–Zn251": 2.12, "O87–Zn251": 2.05, "O107–Zn251": 1.99, "O111–Zn251": 1.96, "O130–Zn251": 2.05, "O130–H252": 0.98, "Hf139–O220": 2.12}, "broken_bonds_angstrom": {"In5–O239": 3.4, "In13–O90": 2.91, "In18–O91": 3.07, "In24–O61": 3.44, "In29–O130": 3.12, "In37–O80": 2.65, "In51–O83": 2.75, "O129–Hf131": 3.23, "Hf139–O224": 3.28, "Hf166–O197": 3.38, "Hf169–O183": 3.61}}, {"eV_higher": 0.68, "net_spin_moment_mu_B": 0, "new_bonds_angstrom": {"In5–O107": 2.43, "In13–O174": 2.39, "In24–O197": 2.49, "In33–O80": 2.43, "In51–O61": 2.33, "O61–Zn251": 2.25, "O87–Zn251": 2.07, "O107–Zn251": 2.04, "O111–Zn251": 1.95, "O130–Zn251": 2.04, "Hf139–O250": 2.36, "O220–H252": 0.98}, "broken_bonds_angstrom": {"In5–O239": 3.39, "In13–O90": 2.6, "In18–O91": 2.59, "In24–O61": 3.4, "In37–O80": 2.64, "In51–O83": 2.63, "O129–Hf131": 3.08, "Hf139–O224": 3.21, "Hf169–O183": 3.29}}, {"eV_higher": 1.18, "net_spin_moment_mu_B": 0, "new_bonds_angstrom": {"O107–H252": 0.98, "O111–Zn251": 1.94, "O130–Zn251": 2.0, "O220–Zn251": 2.05}}]}}, "charges_tried_and_not_held_with_the_passivant": {"HSE06": {"+1": "the charge or a change of bonds went elsewhere in the stack"}, "r²SCAN": {"+4": "the charge or a change of bonds went elsewhere in the stack", "+3": "an electron lay in the stack's own empty states, wholly or in part"}}, "run_times": ["r²SCAN relaxation in our DFT code, 63 runs (250 to 251 atoms): 114 to 4,565 s each on 16 vCPUs (AMD EPYC, AMD EPYC 9755, Intel Xeon, Intel Xeon 6975P-C).", "search of the defect's forms with the learned potential PET-MAD, 6 runs (250 to 251 atoms): 305 to 731 s each on 16 vCPUs (AMD EPYC, Intel Xeon).", "r²SCAN single point with a search for lower states in our DFT code, 3 runs (250 to 251 atoms): 163 to 321 s each on 32 vCPUs (AMD EPYC).", "r²SCAN rough single points on the proposed forms in our DFT code, 22 runs (250 to 251 atoms): 144 to 652 s each on 16 vCPUs (AMD EPYC, Intel Xeon).", "r²SCAN relaxation in our DFT code, 52 runs (250 to 251 atoms): 15 to 70 s each on one H100.", "relaxations with a learned potential, and not DFT, 18 runs (250 to 251 atoms): 9 to 26 s each on one shared H100.", "r²SCAN single point with a search for lower states in our DFT code, 10 runs (250 to 251 atoms): 18 to 33 s each on one H100.", "HSE06 relaxation in our DFT code, 4 runs (250 to 251 atoms): 23 to 82 s each on one H200.", "HSE06 single point with a search for lower states in our DFT code, 3 runs (250 to 251 atoms): 55 to 67 s each on one H200.", "HSE06 relaxation in our DFT code, 12 runs (250 to 251 atoms): 24 to 88 s each on one H100.", "HSE06 single point with a search for lower states in our DFT code, 6 runs (250 to 251 atoms): 61 to 84 s each on one H100.", "HISS single point with a search for lower states in our DFT code, 6 runs (250 to 251 atoms): 80 to 131 s each on one H100.", "HISS single point with a search for lower states in our DFT code (250 atoms): 83 s on one H200.", "TASK single point with a search for lower states in our DFT code, 6 runs (250 to 251 atoms): 18 to 20 s each on one H100.", "TASK single point with a search for lower states in our DFT code (250 atoms): 154 s on 32 vCPUs (AMD EPYC).", "r²SCAN displacements of hydrogen in our DFT code (251 atoms): 802 s on 16 vCPUs (AMD EPYC)."]}